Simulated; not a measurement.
{"formula": "Hg3NbF6", "space_group": "P-31m", "property": "relaxed structure and formation energy", "method": {"name": "r²SCAN+rVV10", "program": "dft", "known_error": "On layered crystals in our tests, it missed measured formation enthalpies by 0.08 eV per atom and volumes by 1.9% on average; but in 131 F-rich crystals, r²SCAN+rVV10, mostly without a U, made every volume smaller than the measured one, by 6% on average. Its competing phases and elements may have used one too. Put on one zero, their energies agreed within 0.13 meV per atom in nine of ten, but about one magnetic run in fifty ended in another state."}, "notes": ["A learned potential took the relaxation's first steps, and DFT finished it. No distortion of lower symmetry was looked for, except any that an order of spins or orbitals brings, so the crystal may be unstable against one.", "The values with spin–orbit coupling rest on a further run, with no atom moved. All the others leave it out.", "The hull is built from a list of measured and predicted phases of these elements, in the same method. Most of those were relaxed by a learned potential and then loosely by DFT, which in a few left the potential's cell as it was.", "In our tests the cohesive energies of 22 transition metals missed by 0.4 eV per atom on average, and a compound carries its elements' errors in proportion.", "The states at the Fermi level are averaged over about 0.1 eV.", "A label such as Hg1 counts that element's sites, in the structure's order.", "The formation energy is relative to solid Hg, bcc Nb and F₂ molecules.", "Our list of phases has no other structure of this formula, so none was compared."], "structure": {"cell": {"a": 5.047, "c": 7.419}, "sites": [["Hg", "1a", 0, 0, 0], ["Hg", "2c", "1/3", "2/3", 0], ["Nb", "1b", 0, 0, 0.5], ["F", "6k", 0.3044, 0, 0.3475]], "relaxed_in": "r²SCAN+rVV10", "before_relaxation": {"source": "a calculated one from the Materials Project", "space_group": "P-31m", "cell": {"a": 5.127, "c": 7.516}, "sites": [["Hg", "1a", 0, 0, 0], ["Hg", "2c", "1/3", "2/3", 0], ["Nb", "1b", 0, 0, 0.5], ["F", "6k", 0.3032, 0, 0.3469]]}}, "values": {"formation_energy_eV_per_atom": -2.343, "energy_above_hull_meV_per_atom": 0, "cohesive_energy_eV_per_atom": 3.77, "band_gap_eV": 0.0, "states_at_fermi_level_per_eV_per_atom": 0.08, "unenhanced_sommerfeld_coefficient_mJ_per_K2_per_mol_of_atoms": 0.19, "density_g_per_cm3": 8.2, "volume_Å3_per_atom": 16.37, "magnetic_order": "none", "formation_energy_with_spin_orbit_eV_per_atom": -2.34, "band_gap_with_spin_orbit_eV": 0.0, "states_at_fermi_level_with_spin_orbit_per_eV_per_atom": 0.09, "dimensions_of_bonding": 2, "is_polar": false, "nearest_neighbours_Å": {"Nb–F": 1.91, "Hg–Hg": 2.91}, "neighbours": {"Hg1": "6 Hg at 2.91 Å", "Hg2": "6 Hg at 2.91 Å", "Nb": "6 F at 1.91 Å [NbF₆ octahedron]", "F": "1 Nb at 1.91 Å"}, "shortest_distances_of_other_pairs_Å": {"Hg–Nb": 3.71}, "lowest_mixture_of_other_formulas": [{"formula": "Hg2NbF6", "space_group": "C2/m", "share_of_atoms": 0.9, "formation_energy_eV_per_atom": -2.592, "structure_is_from": "our own calculations"}, {"formula": "Hg", "share_of_atoms": 0.1}], "energy_above_that_mixture_meV_per_atom": -10}, "measured": ["Measured on Hg3NbF6 (phase not stated): band gap 0 eV (a metal, no gap)."], "notes_on_the_results": {"notes": ["The strongest bonds, judged by their lengths, form layers and separate NbF₆ groups, and the shortest contact between those is Hg–F at 3.00 Å.", "The relaxed crystal is itself among the listed phases, one from the Materials Project, and the Materials Project or the COD lists a sample in its space group.", "No lower state came from starting with parallel spins."]}, "run_times": {"relaxation_and_ground_state": ["r²SCAN+rVV10 single point, 4 runs (10 atoms): from 6 s (144 k-points, light settings) to 10 s (144 k-points, spin-polarised, light settings) on 4 vCPUs (AMD EPYC), summing to 34 s.", "r²SCAN+rVV10 relaxation, 2 runs (10 atoms): 9 s (700 k-points, 5 steps) and 10 s (245 k-points, 7 steps) on 16 vCPUs (AMD EPYC).", "r²SCAN+rVV10 single point with band energies (10 atoms, 294 k-points, bands at 151 k-points): 6 s on 16 vCPUs (AMD EPYC).", "r²SCAN+rVV10 single point with density of states (10 atoms, 144 k-points, 1,152-point k-mesh for the density of states): 7 s on 16 vCPUs (AMD EPYC).", "r²SCAN+rVV10+SOC single point with density of states (10 atoms, 144 k-points, 1,152-point k-mesh for the density of states): 13 s on 16 vCPUs (AMD EPYC).", "Together these used 14 vCPU-minutes."]}}